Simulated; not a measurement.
{"formula": "Mg5Al7O16", "space_group": "P2/m", "property": "plasma frequency and Fermi velocity", "method": {"name": "r²SCAN", "program": "The DFT code and BoltzTraP2 26.3.1", "known_error": "In our tests on 28 metals, its plasma frequencies missed the measured ones by 13% in the median and were mostly too high, most of all in the magnets Fe and FeSn, at 1.7 and 2.6 times the measured."}, "notes": ["BoltzTraP2 interpolated the bands from 572 irreducible k-points. The sums over the Fermi surface are at 300 K, without spin–orbit coupling. The plasma frequency is Drude's, unscreened. All electrons are taken to have one mean free path λ, which isn't calculated. Correlations that make electrons heavier are left out.", "These are the figures of the magnetic order that is given, and can change much with that order.", "The remaining notes are on the crystal's structure and ground state.", "Without a U, r²SCAN can turn an insulating oxide or halide with moments into a metal.", "r²SCAN can give a metal moments that are too large, or that the real one lacks, and can choose the wrong order."], "caution": "The crystal's structure or ground state is in some doubt; see the notes after the results.", "structure": {"cell": {"a": 5.748, "b": 5.74, "c": 8.161, "beta": 90.94}, "sites": [["Mg", "1a", 0, 0, 0], ["Mg", "2m", 0.2464, 0, 0.3772], ["Mg", "2n", 0.2482, 0.5, 0.1261], ["Al", "1d", 0.5, 0, 0], ["Al", "1f", 0, 0.5, 0.5], ["Al", "1h", 0.5, 0.5, 0.5], ["Al", "4o", 0.257, 0.2504, 0.7473], ["O", "2m", 0.0419, 0, 0.7507], ["O", "2m", 0.4818, 0, 0.7629], ["O", "2n", 0.0305, 0.5, 0.7357], ["O", "2n", 0.4777, 0.5, 0.7313], ["O", "4o", 0.2504, 0.2789, 0.5126], ["O", "4o", 0.2671, 0.2333, 0.9795]], "relaxed_in": "r²SCAN", "starting_structure": "a calculated one from the Materials Project"}, "values": {"plasma_frequency_eV": 0.69, "rms_fermi_velocity_1e5_m_per_s": 0.85, "resistivity_times_mean_free_path_1e-16_ohm_m2": 93.4, "lowest_plasma_frequency_eV": 0.52, "highest_plasma_frequency_eV": 0.91, "resistivity_times_mean_free_path_along_best_axis_1e-16_ohm_m2": 57.2, "resistivity_times_mean_free_path_along_worst_axis_1e-16_ohm_m2": 154, "spin_polarisation_of_current_percent": -100}, "ground_state": {"method": "r²SCAN", "program": "dft", "energy_above_hull_meV_per_atom": 56, "magnetic_order": "ferromagnetic", "kind_of_order_is_decided_in_this_method": false}, "notes_on_the_results": {"notes": ["The plasma frequency is 0.91 eV at 8° from the normal to the bc plane, 0.59 along b and 0.52 at 8° from c, with a root mean square of 0.69.", "The resistivity times λ is 57.2 × 10⁻¹⁶ Ω m² at 7° from the normal to the bc plane, 123 along b and 154 at 7° from c, with a harmonic mean of 93.4.", "The mean plasma frequency is 0.01 eV for the majority spin and 0.69 eV for the minority spin, which add in squares. In these sums the two spins have 0.00 and 0.24 states per eV and atom. With one relaxation time, the current's spin polarisation is 100%, in favour of the minority spin.", "The remaining notes are on the crystal's structure and ground state.", "The ground state's Fermi level lies about 0.2 eV below a gap of about 5.8 eV, with 1 hole between them for every 28 atoms. A functional without exact exchange, or a high symmetry, can spread out a carrier that the real crystal traps."]}, "run_times": {"this_property": ["r²SCAN single point with band energies, 6 runs (28 atoms, 350 k-points, spin-polarised): from 41 s (bands at 84 k-points) to 73 s (bands at 320 k-points) on 16 vCPUs (AMD EPYC), summing to 5.3 min.", "BoltzTraP2, band interpolation and Boltzmann transport, 3 runs (28 atoms, 12 bands): from 4 s (84 irreducible k-points) to 6 s (572 irreducible k-points) on 4 vCPUs (AMD EPYC), summing to 15 s.", "Together these used 86 vCPU-minutes."]}}